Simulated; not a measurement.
{"formula": "C7H6Cl2OS", "space_group": "P2_12_12_1", "property": "Bader charges", "method": {"name": "r²SCAN+rVV10, with Bader's analysis of the density", "program": "our DFT code", "known_error": "In our tests on over 100 crystals, our DFT code's and VASP's mean charges of an element differed by 0.01 e in the median, and by about 0.3 e at most, in perchlorates, where our DFT code's match a calculation with all the electrons."}, "notes": ["Sites are numbered by element in the order of the structure's list, and are given only where an element's atoms differ by 0.05 e or more.", "A Bader charge is not an oxidation state: in a salt it's usually smaller, and in an alloy it also counts how the atoms share the space.", "Our own script averages the atoms' charges, and gives any maximum of the density on a bond between two like atoms of a non-metal or metalloid to those atoms.", "The remaining notes are on the crystal's structure and ground state.", "In a crystal of molecules, the gap in r²SCAN+rVV10 was typically 35 to 45% narrower than by G₀W₀ in our tests."], "values": {"mean_charges_e": {"C": -0.03, "H": 0.11, "O": -1.34, "S": 1.38, "Cl": -0.25}, "charges_of_unlike_sites_e": {"C1": 0.03, "C2": 0.03, "C3": 0.03, "C4": 0.0, "C5": -0.02, "C6": -0.04, "C7": -0.22, "H1": 0.09, "H2": 0.12, "H3": 0.09, "H4": 0.15, "H5": 0.1, "H6": 0.11}, "mean_basin_volumes_Å3": {"C": 10.7, "H": 6.2, "O": 17.8, "S": 15.5, "Cl": 30.3}}, "structure": {"cell": {"a": 4.491, "b": 9.126, "c": 20.335}, "sites": [["C", "4a", 0.0444, 0.1195, 0.4124], ["C", "4a", 0.0657, 0.8543, 0.4232], ["C", "4a", 0.1526, 0.9937, 0.4426], ["C", "4a", 0.1343, 0.34, 0.1286], ["C", "4a", 0.156, 0.605, 0.1391], ["C", "4a", 0.2244, 0.4817, 0.2898], ["C", "4a", 0.2395, 0.4653, 0.1595], ["H", "4a", 0.1141, 0.2265, 0.4294], ["H", "4a", 0.0636, 0.3922, 0.2879], ["H", "4a", 0.1527, 0.7585, 0.448], ["H", "4a", 0.1262, 0.5894, 0.2827], ["H", "4a", 0.2106, 0.2331, 0.1446], ["H", "4a", 0.248, 0.701, 0.1631], ["O", "4a", 0.0825, 0.209, 0.7676], ["S", "4a", -0.0008, 0.551, 0.7256], ["Cl", "4a", 0.0876, 0.5219, 0.8668], ["Cl", "4a", 0.1001, 0.9884, 0.0076]], "relaxed_in": "r²SCAN+rVV10", "starting_structure": "a measured one from the Crystallography Open Database"}, "ground_state": {"method": "r²SCAN+rVV10", "program": "our DFT code", "energy_above_hull_meV_per_atom": 262, "magnetic_order": "none"}, "notes_on_the_results": {"notes": ["The remaining notes are on the crystal's structure and ground state.", "Its volume ends 6% smaller than in the measured structure from which it began. The calculation leaves out thermal and zero-point expansion."]}, "run_times": {"this_property": ["Our DFT code, r²SCAN+rVV10 single point with Bader charges (68 atoms, 56 k-points): 68 s on 16 vCPUs (Intel Xeon)."]}}